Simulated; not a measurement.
{"formula": "FeNi6Pd", "space_group": "P-6m2", "property": "Bader charges", "method": {"name": "r²SCAN, with Bader's analysis of the density", "program": "our DFT code", "known_error": "In our tests on over 100 crystals, our DFT code's and VASP's mean charges of an element differed by 0.01 e in the median, and by about 0.3 e at most, in perchlorates, where our DFT code's match a calculation with all the electrons."}, "notes": ["A Bader charge is not an oxidation state: in a salt it's usually smaller, and in an alloy it also counts how the atoms share the space.", "Our own script averages the atoms' charges, and gives any maximum of the density on a bond between two like atoms of a non-metal or metalloid to those atoms.", "Electrons between the atoms, as in an electride, count as an atom's unless the density has a maximum there.", "The remaining notes are on the crystal's structure and ground state.", "r²SCAN puts the magnetic metals Cr, Fe and Co too low in energy beside many of their compounds, so one that has been made can seem unstable, most of all where that element is among its competing phases.", "r²SCAN can give a metal moments that are too large, or that the real one lacks, and can choose the wrong order."], "values": {"mean_charges_e": {"Fe": 0.52, "Ni": -0.03, "Pd": -0.36}, "mean_basin_volumes_Å3": {"Fe": 10.7, "Ni": 11.0, "Pd": 14.2}}, "structure": {"cell": {"a": 5.052, "c": 4.098}, "sites": [["Fe", "1a", 0, 0, 0], ["Ni", "3j", 0.5038, 0.4962, 0], ["Ni", "3k", 0.8304, 0.1696, 0.5], ["Pd", "1d", "1/3", "2/3", 0.5]], "relaxed_in": "r²SCAN", "starting_structure": "a calculated one from the Alexandria database"}, "ground_state": {"method": "r²SCAN", "program": "our DFT code", "energy_above_hull_meV_per_atom": 81, "magnetic_order": "ferromagnetic"}, "run_times": {"this_property": ["Our DFT code, r²SCAN single point with Bader charges (8 atoms, 1,200 k-points, spin-polarised): 6.7 min on 4 vCPUs (Intel Xeon)."]}}